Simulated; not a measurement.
{"formula": "Pb3Te2Cl2", "space_group": "C2/m", "property": "spin–orbit splittings at the band edges", "method": {"name": "r²SCAN with spin–orbit coupling", "program": "dft", "known_error": "In our tests on 11 semiconductors with no atom heavier than tellurium, r²SCAN's split-off energies were typically 5% under the measured ones (in Carrier and Wei, arXiv:cond-mat/0403409), while its gaps are usually too narrow, and its spin splittings have had only one test against measurement (Sakano et al., arXiv:1205.3005)."}, "notes": ["The bands, and so the gap, were made self-consistent with spin–orbit coupling, with no atom moved.", "The crystal has an inversion, which with time reversal keeps every level twofold, so no band's spins are split.", "Coordinates of k are in the reciprocal axes of the conventional cell.", "The remaining notes are on the crystal's structure and ground state.", "Without spin–orbit coupling, the gap in r²SCAN+rVV10 of a compound of Pb, Bi or Po can be far wider than the real one, as it is in PbTe and Bi₂Te₃.", "With spin–orbit coupling a gap in r²SCAN+rVV10 is usually too narrow, so it needn't be nearer the real one than the gap without."], "values": {"r²SCAN_gap_without_the_coupling_eV": 1.38, "r²SCAN_gap_with_the_coupling_eV": 0.69, "valence_top_at": "zone-boundary point k = (1, 0, 0)", "conduction_bottom_at": "zone-boundary point k = (1, 0, 0)", "valence_spin_splitting_meV": 0, "valence_spin_splitting_coefficient_α_eV_Å": 0, "conduction_spin_splitting_meV": 0, "conduction_spin_splitting_coefficient_α_eV_Å": 0}, "structure": {"cell": {"a": 14.883, "b": 4.523, "c": 7.605, "beta": 106.63}, "sites": [["Pb", "2a", 0, 0, 0], ["Pb", "4i", 0.244, 0, 0.7632], ["Te", "4i", 0.3879, 0, 0.1572], ["Cl", "4i", 0.1448, 0, 0.3456]], "relaxed_in": "r²SCAN+rVV10", "starting_structure": "a calculated one from the Alexandria database"}, "ground_state": {"method": "r²SCAN+rVV10", "program": "dft", "energy_above_hull_meV_per_atom": 78, "magnetic_order": "none"}, "notes_on_the_results": {"notes": ["Without the coupling, neither edge is a threefold level that lies clear of the other bands, so no split-off energy is given."]}, "run_times": {"this_property": ["r²SCAN single point, 2 runs (7 atoms): 10 s (36 k-points) and 20 s (160 k-points) on 4 vCPUs (Intel Xeon).", "r²SCAN single point with band energies, 2 runs (7 atoms, 36 k-points): 10 s (bands at 5 k-points) and 17 s (bands at 100 k-points) on 4 vCPUs (Intel Xeon).", "r²SCAN+SOC single point with band energies (7 atoms, 36 k-points, with a search for the band edges over many further k-points): 5 s on 16 vCPUs (AMD EPYC).", "Together these used 5.1 vCPU-minutes."]}}